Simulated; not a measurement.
{"formula": "Cd0.938Cr0.062Se", "space_group": "P6_3mc", "property": "random alloy", "of": {"alloy": "Cd1-xCrxSe", "x": 0.062}, "method": {"name": "r²SCAN+rVV10 on a special quasirandom cell of 64 atoms, at 0 K and without the entropy of mixing; the gap is HSE06's without spin–orbit coupling, from that cell's highest filled level to its lowest empty one", "program": "The DFT code, and icet 4.0 for the arrangement", "known_error": "In our tests on 44 magnetic insulators of 3d metals, HSE06 missed the measured gap, mostly an edge of absorption, by 0.7 eV on average, and was usually too wide."}, "notes": ["The gap is that of one small arrangement, whose outermost levels may lie on a few atoms, so it can differ in a larger cell.", "In our tests two codes' mixing energies differed by up to 1.3 meV per atom, which here would be 0.04 eV in the interaction parameter.", "The cell's spins were started in the ferromagnetic order that was found for CrSe. No other start was tried, so a lower state may exist, and a real alloy's spins may be disordered. The mixing energy is taken from each end member's own lowest state, which for CdSe has no moments.", "Without a U, r²SCAN's gap in a compound with moments on an open d shell can be several times too narrow, or missing.", "HSE06 can hold up the moments of an open d shell, and open a false gap in a compound that is really a metal, or make a real gap far too wide.", "r²SCAN+rVV10 can choose the wrong magnetic order for an end member, or give one to a crystal that really has none.", "The cell holds only 2 Cr atoms, so it is a rough stand-in for a random alloy.", "The distances are means over each shared site's 4 nearest atoms.", "The formation energy is relative to hcp Cd, antiferromagnetic bcc Cr and trigonal Se."], "values": {"band_gap_eV": 1.29, "mixing_energy_meV_per_atom": 11.7, "interaction_parameter_eV_per_shared_site": 0.4, "formation_energy_eV_per_atom": -0.699, "net_spin_moment_μB_per_atom": 0.12, "mean_sizes_of_spin_moments_in_atomic_spheres_μB": {"Cr": 3.43}, "density_g_per_cm3": 5.54, "volume_Å3_per_atom": 28.09, "volume_above_vegards_law_percent": -0.1, "mean_nearest_neighbour_distances_Å": {"Cd–Se": 2.64, "Cr–Se": 2.52}}, "structure": {"cell": {"a": 4.294, "c": 7.038}, "sites": [[{"Cd": 0.938, "Cr": 0.062}, "2b", "1/3", "2/3", 0], ["Se", "2b", "1/3", "2/3", 0.3745]], "relaxed_in": "r²SCAN+rVV10", "starting_structure": "one between the relaxed CdSe and CrSe, both begun in the structure of CdSe, which is a measured one from the Crystallography Open Database"}, "ground_state": {"method": "r²SCAN+rVV10", "program": "dft", "energy_above_hull_meV_per_atom": 27}, "notes_on_the_results": {"notes": ["Among measured and predicted phases the hull is of CdSe (P6_3mc), CdCr2Se4 (Fd-3m) and Cr, and lies 15 meV per atom below the end members in this structure, from which the mixing energy is taken.", "The structure is the supercell's average, in CdSe's symmetry, and the atoms lie up to 0.24 Å from its sites. A learned potential took the relaxation's first steps, and DFT finished it."]}, "run_times": {"this_property": ["r²SCAN+rVV10 single point, 2 runs (4 atoms): 6 s (486 k-points) and 10 s (108 k-points, spin-polarised) on 4 vCPUs (AMD EPYC).", "r²SCAN+rVV10 relaxation (4 atoms, 108 k-points, 5 steps): 6 s on 4 vCPUs (AMD EPYC 9R45).", "r²SCAN+rVV10 single point with band energies, 2 runs (4 atoms, 108 k-points): 7 s (bands at 3 k-points) and 12 s (bands at 64 k-points) on 4 vCPUs (Intel Xeon).", "The learned potential PET-OMat, first guess at the structure, which DFT may not use (4 atoms): 9 s on 4 vCPUs (AMD EPYC).", "r²SCAN+rVV10 single point, 8 runs (spin-polarised): from 13 s (4 atoms, 486 k-points, light settings) to 26 s (8 atoms, 243 k-points, light settings) on 4 vCPUs (Intel Xeon), summing to 2.4 min.", "r²SCAN+rVV10 single point, 6 runs (spin-polarised): from 5 s (8 atoms, 300 k-points, light settings) to 16 min (64 atoms, 4×4×4 k-mesh) on 16 vCPUs, summing to 17 min.", "r²SCAN+rVV10 relaxation, 6 runs (spin-polarised): from 5 s (4 atoms, 486 k-points, 5 steps) to 16 min (64 atoms, 3×3×3 k-mesh, 4 steps) on 16 vCPUs, summing to 18 min.", "r²SCAN+rVV10 single point with band energies, 5 runs (spin-polarised): from 10 s (4 atoms, 2,890 k-points, bands at 218 k-points) to 30 min (64 atoms, 4×4×4 k-mesh, bands at 23 k-points) on 16 vCPUs, summing to 73 min.", "The learned potential PET-OMat, relaxations of the shaken end members, with the choice of their supercell (64 atoms): 26 s on 4 vCPUs (AMD EPYC).", "icet and the learned potential PET-OMat, search for a special quasirandom structure, and its relaxation to start DFT from (64 atoms): 16 s on 4 vCPUs (Intel Xeon).", "r²SCAN+rVV10 relaxation, unconverged, 2 runs (64 atoms, 3×3×3 k-mesh, spin-polarised): 25 min (6 steps) and 37 min (7 steps) on 16 vCPUs (Intel Xeon).", "HSE06 single point with band energies (64 atoms, 4 k-points, bands at 1 k-point, spin-polarised): 9.2 min on 32 vCPUs (Intel Xeon).", "Together these used 50 vCPU-hours.", "Its runs, timed or not, include those on its pure end members."]}}